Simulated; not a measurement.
{"formula": "Ru2AsP3", "space_group": "Pm", "property": "Bader charges", "method": {"name": "r²SCAN, with Bader's analysis of the density", "program": "our DFT code", "known_error": "In our tests on over 100 crystals, our DFT code's and VASP's mean charges of an element differed by 0.01 e in the median, and by about 0.3 e at most, in perchlorates, where our DFT code's match a calculation with all the electrons."}, "notes": ["A Bader charge is not an oxidation state: in a salt it's usually smaller, and in an alloy it also counts how the atoms share the space.", "Our own script averages the atoms' charges, and gives any maximum of the density on a bond between two like atoms of a non-metal or metalloid to those atoms."], "caution": "The crystal's structure or ground state is in some doubt; see the notes after the results.", "structure": {"cell": {"a": 5.197, "b": 2.923, "c": 5.98, "beta": 90.81}, "sites": [["Ru", "1a", 0, 0, 0], ["Ru", "1b", 0.4843, 0.5, 0.5135], ["As", "1a", 0.8341, 0, 0.3807], ["P", "1a", 0.1681, 0, 0.6423], ["P", "1b", 0.332, 0.5, 0.134], ["P", "1b", 0.6586, 0.5, 0.882]], "relaxed_in": "r²SCAN", "starting_structure": "a calculated one from the Open Quantum Materials Database"}, "values": {"mean_charges_e": {"Ru": 0.14, "As": 0.03, "P": -0.11}, "mean_basin_volumes_Å3": {"Ru": 14.5, "As": 16.3, "P": 15.2}}, "ground_state": {"method": "r²SCAN", "program": "our DFT code", "energy_above_hull_meV_per_atom": 14, "magnetic_order": "none"}, "notes_on_the_results": {"notes": ["The remaining notes are on the crystal's structure and ground state.", "In r²SCAN, a gap as narrow as this crystal's is often half the real one, or less."]}, "run_times": {"this_property": ["Our DFT code, r²SCAN single point with Bader charges (6 atoms, 420 k-points): 21 s on 4 vCPUs (AMD EPYC)."]}}